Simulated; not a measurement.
{"formula": "RbCuZrS3", "space_group": "Cmcm", "property": "relaxed structure and ground state", "method": {"name": "r²SCAN", "program": "ABINIT 10.8.3", "in_general": "The crystal is relaxed with density functional theory in ABINIT, a plane-wave PAW code, using r²SCAN, a meta-GGA functional, with spin. DFT starts from a learned potential's guess (PET-MAD or PET-OMat) where that lies near the starting structure, and from the starting structure too where the guess goes far. A few collinear magnetic orders are tried wherever a moment survives, and the relaxation keeps the starting symmetry unless such an order lowers it. All this is at 0 K, for perfectly ordered crystals, without zero-point energy, spin–orbit coupling, a Hubbard U or long-range dispersion forces. ABINIT's PAW files are the JTH set, which was made with PBE."}, "values": {"volume_Å3_per_atom": 22.85, "density_g_per_cm3": 4.08, "formation_energy_eV_per_atom": -1.498, "band_gap_eV": 0.85, "least_direct_gap_eV": 0.85, "magnetic_order": "none"}, "structure": {"cell": {"a": 3.771, "b": 14.789, "c": 9.831}, "sites": [["Rb", "4c", 0, 0.257, 0.25], ["Cu", "4c", 0, 0.5343, 0.25], ["Zr", "4a", 0, 0, 0], ["S", "4c", 0, 0.9417, 0.25], ["S", "8f", 0, 0.3845, 0.5527]], "relaxed_in": "r²SCAN", "starting_structure": "a calculated one from the Alexandria database", "before_relaxation": {"space_group": "Cmcm", "cell": {"a": 3.785, "b": 14.941, "c": 9.861}, "sites": [["Rb", "4c", 0, 0.2562, 0.25], ["Cu", "4c", 0, 0.5328, 0.25], ["Zr", "4a", 0, 0, 0], ["S", "4c", 0, 0.94, 0.25], ["S", "8f", 0, 0.385, 0.5535]]}}, "notes_on_the_results": {"notes": ["Relaxed RbCuZrS₃: space group Cmcm, 12 atoms in the primitive cell, 22.85 Å³ per atom, 4.08 g/cm³", "Neighbours: Rb has 8 S (2 at 3.32, 4 at 3.42 and 2 at 3.52 Å). Cu has 4 S (2 at 2.28 and 2 at 2.33 Å) and 4 Zr at 3.14 Å [CuS₄ tetrahedron, angles 108 to 116°]. Zr has 6 S at 2.60 Å and 4 Cu at 3.14 Å [ZrS₆ octahedron, angles 87 to 93°]. S1 has 2 Cu at 2.33 Å (108° apart), 2 Zr at 2.60 Å and 2 Rb at 3.32 Å. S2 has 1 Cu at 2.28 Å, 2 Zr at 2.60 Å and 3 Rb (2 at 3.42 and 1 at 3.52 Å). The shortest Rb–Rb distance is 3.77 Å, Cu–Cu 3.77 Å, Zr–Zr 3.77 Å and Rb–Cu 3.80 Å.", "Formation energy: −1.498 eV per atom, from bcc Rb (space group Im-3m), fcc Cu (space group Fm-3m), ω-Zr (space group P6/mmm, lower in r²SCAN than its usual form) and orthorhombic S₈ (space group Fddd).", "Magnetism: no moments survive from a start with parallel spins.", "Band gap (r²SCAN): 0.85 eV, direct, at Γ."]}, "run_times": {"this_calculation": ["The learned potential PET-MAD, first guess at the structure, which DFT may not use (12 atoms): 14 s on 4 vCPUs (Intel Xeon).", "ABINIT, r²SCAN single point, 2 runs (12 atoms): 8.0 min (80 k-points) and 8.2 min (20 k-points, spin-polarised, light settings) on 16 vCPUs (AMD EPYC).", "The learned potential PET-OMat, finite-difference Hessian to precondition DFT's relaxation (12 atoms): 8 s on 4 vCPUs (AMD EPYC).", "ABINIT, r²SCAN relaxation (12 atoms, 48 k-points, 3 steps): 17 min on 16 vCPUs (AMD EPYC).", "ABINIT, r²SCAN single point with band energies (12 atoms, 80 k-points, bands at 122 k-points): 14 min on 16 vCPUs (AMD EPYC).", "Together these used 13 vCPU-hours."]}}